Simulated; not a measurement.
{"formula": "Tl2CdSnSe4", "space_group": "I-42m", "property": "relaxed structure and ground state", "method": {"name": "optB86b-vdW", "program": "VASP 6.6.1", "in_general": "The crystal is relaxed with density functional theory in VASP, a plane-wave PAW code, using optB86b-vdW, a nonlocal van der Waals functional, with spin. DFT starts from a learned potential's guess (PET-MAD or PET-OMat) where that lies near the starting structure, and from the starting structure too where the guess goes far. A few collinear magnetic orders are tried wherever a moment survives, and the relaxation keeps the starting symmetry unless such an order lowers it. All this is at 0 K, for perfectly ordered crystals, without zero-point energy, spin–orbit coupling or a Hubbard U. VASP gives the energies, forces and stresses, and our own optimiser moves the atoms and the cell, with the stress corrected for the finite cutoff.", "caveats": ["Spin–orbit coupling, which is left out, may narrow or close this gap. In our tests on 202 insulators with thallium, pooled over methods from PBE and r²SCAN to hybrids and G₀W₀, it took 0.15 eV off the gap in the median, and up to 1.0."]}, "values": {"volume_Å3_per_atom": 27.99, "density_g_per_cm3": 7.09, "formation_energy_eV_per_atom": -0.451, "band_gap_eV": 0.59, "least_direct_gap_eV": 0.59, "magnetic_order": "none"}, "structure": {"cell": {"a": 8.05, "c": 6.912}, "sites": [["Tl", "4c", 0, 0.5, 0], ["Cd", "2a", 0, 0, 0], ["Sn", "2b", 0, 0, 0.5], ["Se", "8i", 0.1761, 0.1761, 0.2641]], "relaxed_in": "optB86b-vdW", "starting_structure": "a calculated one, made by putting other elements into a structure from the Materials Project or the Crystallography Open Database and relaxing it with the learned potential PET-OMat", "before_relaxation": {"space_group": "I-42m", "cell": {"a": 8.253, "c": 7.038}, "sites": [["Tl", "4c", 0, 0.5, 0], ["Cd", "2a", 0, 0, 0], ["Sn", "2b", 0, 0, 0.5], ["Se", "8i", 0.1704, 0.1704, 0.2661]]}}, "notes_on_the_results": {"notes": ["Relaxed Tl₂CdSnSe₄: space group I-42m, 8 atoms in the primitive cell, 27.99 Å³ per atom, 7.09 g/cm³", "Neighbours: Tl has 8 Se (4 at 3.39 and 4 at 3.48 Å) and 2 Tl at 3.46 Å. Cd has 4 Se at 2.71 Å [CdSe₄ tetrahedron, angles 95 to 117°]. Sn has 4 Se at 2.58 Å [SnSe₄ tetrahedron, angles 102 to 113°]. Se has 1 Sn at 2.58 Å, 1 Cd at 2.71 Å (Sn–Se–Cd 81°) and 4 Tl (2 at 3.39 and 2 at 3.48 Å). The shortest Cd–Sn distance is 3.46 Å.", "Formation energy: −0.451 eV per atom, from hcp Tl (space group P6_3/mmc), hcp Cd (space group P6_3/mmc), white Sn (space group I4_1/amd; optB86b-vdW puts this form 23 meV per atom lower than grey Sn) and trigonal Se (space group P3_121).", "Magnetism: no moments survive from a start with parallel spins.", "Band gap (optB86b-vdW): 0.59 eV, direct, at the zone-boundary point k = (1, 0, 0). Spin–orbit coupling, which is left out, may narrow or close this gap. In our tests on 202 insulators with thallium, pooled over methods from PBE and r²SCAN to hybrids and G₀W₀, it took 0.15 eV off the gap in the median, and up to 1.0. Here k is in the reciprocal axes of the conventional cell."]}, "run_times": {"this_calculation": ["The learned potential PET-MAD, first guess at the structure, which DFT may not use (8 atoms): 13 s on 4 vCPUs (AMD EPYC).", "VASP, optB86b-vdW single point (8 atoms, 3×3×3 k-mesh, spin-polarised, light settings): 34 s on 16 vCPUs (AMD EPYC).", "The learned potential PET-OMat, finite-difference Hessian to precondition DFT's relaxation, 2 runs (8 atoms): 7 s each on 4 vCPUs (Intel Xeon).", "VASP, optB86b-vdW relaxation, 2 runs (8 atoms): 85 s (3×3×3 k-mesh, 4 steps) and 2.0 min (5×5×5 k-mesh, 3 steps) on 16 vCPUs (AMD EPYC).", "VASP, optB86b-vdW single point with band energies (8 atoms, 5×5×5 k-mesh, bands at 63 k-points): 1.9 min on 16 vCPUs (AMD EPYC).", "Together these used 98 vCPU-minutes."]}}